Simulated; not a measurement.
{"formula": "Co2P3O10", "space_group": "P-1", "property": "surface energy and band edges", "of": {"face": "(1 0 -1)", "termination": "O, with O at 0.85 Å, P at 1.06 Å, O at 1.28 Å and Co at 2.18 Å beneath it as cut"}, "method": {"name": "r²SCAN+U (U = 2.3 eV on Co) on a slab", "program": "dft", "known_error": "Magnets with a gap are untested, and on ten faces of other crystals ionisation energies were on average 0.8 eV too low in r²SCAN and 0.4 eV off in HSE06, and up to 1.7 and 1.1 too low. No slab in those tests had a U."}, "notes": ["The slab was started in the crystal's magnetic order, and no other was tried at the face.", "The band edges are the crystal's own, and leave out the face's states in the gap.", "The moments are sizes, for each element's outermost atoms, however deep those lie. Each is within a sphere whose radius is about 0.4 of its atom's shortest bond, so a change in that bond at the face changes the value by that alone.", "The cut isn't flat, but goes round some atoms.", "The cut breaks 5.9 Co–O (1.93 to 1.98 Å) bonds per nm², for the two new faces together.", "The slab is bare and stoichiometric. A learned potential (PET-OMat) chose its cut and starting positions, from which r²SCAN+U relaxed it, with its middle held. A reconstruction may have been missed.", "The remaining notes are on the crystal's structure and ground state.", "In our tests on oxides, the gap in r²SCAN with a U missed measured ones by 0.5 eV on average, and was about as often too wide as too narrow.", "r²SCAN+U can choose the wrong magnetic order, or give one to a crystal that really has none."], "caution": "Some of these results are doubtful; see the notes after them.", "values": {"surface_energy_J_per_m2": 0.47, "ionisation_energy_eV": 7.92, "electron_affinity_eV": 7.4, "gap_at_face_eV": 0.38, "empty_surface_states_below_conduction_bottom_eV": 0.13, "tensile_surface_stress_averaged_over_directions_N_per_m": -0.4, "outer_atoms_move_out_from_slab_middle_A": {"O": -0.04}, "moment_within_spheres_of_topmost_atoms_μB": {"Co": 2.74}, "their_moment_within_spheres_in_the_crystal_μB": {"Co": 2.92}}, "structure": {"cell": {"a": 7.734, "b": 7.763, "c": 9.861, "alpha": 88.29, "beta": 116.52, "gamma": 118.84}, "sites": [["Co", "2i", 0.2905, 0.284, 0.494], ["Co", "2i", 0.2945, 0.8152, 0.012], ["P", "2i", 0.1693, 0.5459, 0.2444], ["P", "2i", 0.1846, 0.9308, 0.2569], ["P", "2i", 0.2029, 0.0832, 0.7508], ["O", "2i", 0.0664, 0.1141, 0.8246], ["O", "2i", 0.0734, 0.6386, 0.8225], ["O", "2i", 0.0451, 0.8905, 0.627], ["O", "2i", 0.1621, 0.7286, 0.3086], ["O", "2i", 0.333, 0.5145, 0.3848], ["O", "2i", 0.2377, 0.5996, 0.1214], ["O", "2i", 0.2474, 0.9583, 0.1295], ["O", "2i", 0.3137, 0.2719, 0.7015], ["O", "2i", 0.3401, 0.1004, 0.3977], ["O", "2i", 0.3813, 0.0604, 0.898]], "relaxed_in": "r²SCAN+U (U = 2.3 eV on Co)", "starting_structure": "a calculated one from the Materials Project", "slab": {"atoms": 90, "thickness_A": 19.8, "surface_cell": {"a": 7.76, "b": 9.43, "gamma": 111.4}}}, "ground_state": {"method": "r²SCAN+U", "program": "dft", "energy_above_hull_meV_per_atom": 52, "magnetic_order": "antiferromagnetic", "kind_of_order_is_decided_in_this_method": false}, "notes_on_the_results": {"notes": ["The surface energy isn't converged with thickness, or else the two slabs' spins or orbitals are in different states: a thinner slab gives 0.52 J/m².", "A calculation of the band edges in HSE06 failed.", "The surface stress isn't converged with thickness: a thinner slab gives -0.8 N/m.", "In the slab's middle, the orbitals that have a U started from the crystal's own filling. Near its faces they went on from a thinner slab's, which had started from that too. The free atoms were slightly shaken. Some or all of the outer Co ions ended in another filling than the crystal's. The outer ions' other fillings weren't searched, and one may lie lower.", "The remaining notes are on the crystal's structure and ground state.", "The crystal's relaxation moved far from the starting structure.", "Another structure of this formula, one from the Materials Project in space group P2_1/m, lies 26 meV per atom below the crystal."]}, "run_times": {"this_property": ["The learned potential PET-OMat, first guess at the structure, which DFT may not use (30 atoms): 14 s on 4 vCPUs (AMD EPYC).", "The learned potential PET-OMat, screening and relaxations of candidate slabs, 3 runs (at most 96 atoms): from 2.5 min (1 face) to 18 min (14 faces) on 16 vCPUs, summing to 25 min.", "r²SCAN+U relaxation in a fixed cell, 9 runs (spin-polarised): from 2.3 min (30 atoms, 72 k-points, 8 steps) to 6.0 min (90 atoms, 9 k-points, cell with vacuum, 9 steps) on 16 vCPUs (AMD EPYC), summing to 38 min.", "r²SCAN+U single point, 11 runs (spin-polarised): from 36 s (60 atoms, 6 k-points, cell with vacuum) to 6.3 min (30 atoms, 462 k-points) on 16 vCPUs, summing to 21 min.", "r²SCAN+U single point with band energies, 4 runs (spin-polarised): from 21 s (30 atoms, 3×3×3 k-mesh, bands at 1 k-point) to 4.5 min (90 atoms, 12 k-points, bands at 17 k-points, cell with vacuum) on 16 vCPUs (AMD EPYC), summing to 10 min.", "HSE06 single point with band energies (30 atoms, 3×3×3 k-mesh, bands at 3 k-points, spin-polarised): 87 s on 32 vCPUs (AMD EPYC).", "HSE06 single point, with its SCF unconverged, 2 runs (60 atoms, 6 k-points, spin-polarised, cell with vacuum): 13 to 17 min each on 16 vCPUs (AMD EPYC).", "HSE06 single point, unfinished, 2 runs (60 atoms, 6 k-points, spin-polarised, cell with vacuum): 6.3 h each on 16 vCPUs.", "Together these used 234 vCPU-hours.", "These runs were for 3 cuts of its faces together."]}}